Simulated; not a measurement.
{"formula": "SrTi2O5", "space_group": "Cmcm", "property": "surface energy and band edges", "of": {"face": "(0 0 1)", "termination": "half a plane of SrO, with O at 1.40 Å beneath it as cut"}, "method": {"name": "r²SCAN on a slab, with HSE06 for the band edges that are marked so", "program": "dft", "known_error": "In our tests on ten faces, ionisation energies were on average 0.4 eV off in HSE06 and 0.8 in r²SCAN, and up to 1.1 and 1.7 too low (MgO), and seven faces' affinities 0.3 and 0.4 eV off on average, and up to 0.9 and 1.2; the surface energy is untested."}, "notes": ["The cut leaves half of one plane on each side, and a face that ends in a whole plane can have very different values.", "The cut breaks 15.4 Sr–O (2.41 to 3.01 Å) and 5.1 Ti–O (1.96 Å) bonds per nm², for the two new faces together.", "The slab is bare and stoichiometric. A learned potential (PET-OMat) chose its cut and starting positions, from which r²SCAN relaxed it, with its middle held. A reconstruction may have been missed.", "The remaining notes are on the crystal's structure and ground state.", "The gap in r²SCAN is typically 20 to 30% too narrow, by our tests."], "caution": "Some of these results are doubtful; see the notes after them.", "structure": {"cell": {"a": 3.873, "b": 10.052, "c": 10.027}, "sites": [["Sr", "4c", 0, 0.0734, 0.25], ["Ti", "8f", 0, 0.3614, 0.059], ["O", "4c", 0, 0.3181, 0.25], ["O", "8f", 0, 0.1734, 0.5327], ["O", "8f", 0, 0.4581, 0.6104]], "relaxed_in": "r²SCAN", "starting_structure": "a calculated one from the Alexandria database", "slab": {"atoms": 96, "thickness_A": 30.1, "surface_cell": {"a": 5.39, "b": 7.75, "gamma": 111.1}}}, "values": {"surface_energy_J_per_m2": 0.75, "ionisation_energy_eV": 4.93, "electron_affinity_eV": 2.17, "ionisation_energy_hse06_eV": 5.7, "electron_affinity_hse06_eV": 1.78, "gap_at_face_eV": 2.75, "tensile_surface_stress_averaged_over_directions_N_per_m": -0.4, "outer_atoms_move_out_from_slab_middle_A": {"Sr": 0.01, "O": -0.15}}, "ground_state": {"method": "r²SCAN", "program": "dft", "energy_above_hull_meV_per_atom": 65, "magnetic_order": "none"}, "notes_on_the_results": {"notes": ["Relaxing moves O atoms by up to 1.5 Å, so the values are of a face that has rearranged, and may no longer end as it was cut.", "The remaining notes are on the crystal's structure and ground state.", "Another structure of this formula, one built by analogy with a form of BaTi₂O₅, in space group C2, lies 53 meV per atom below the crystal."]}, "run_times": {"this_property": ["The learned potential PET-OMat, first guess at the structure, which DFT may not use (16 atoms): 11 s on 4 vCPUs (AMD EPYC).", "The learned potential PET-OMat, screening and relaxations of candidate slabs, 3 runs (at most 128 atoms): from 98 s (1 face) to 7.0 min (13 faces) on 16 vCPUs, summing to 11 min.", "r²SCAN relaxation in a fixed cell, 5 runs (cell with vacuum): from 23 s (48 atoms, 10 k-points, 6 steps) to 2.1 min (96 atoms, 9 k-points, 10 steps) on 16 vCPUs (AMD EPYC), summing to 4.8 min.", "r²SCAN single point, 3 runs: from 15 s (16 atoms, 52 k-points) to 51 s (48 atoms, 12 k-points, cell with vacuum) on 4 vCPUs (AMD EPYC), summing to 1.8 min.", "r²SCAN single point, 6 runs (cell with vacuum): from 23 s (64 atoms, 12 k-points) to 55 s (96 atoms, 12 k-points) on 16 vCPUs (AMD EPYC), summing to 3.3 min.", "r²SCAN single point, 3 runs: from 12 s (32 atoms, 36 k-points) to 72 s (64 atoms, 12 k-points, cell with vacuum) on 4 vCPUs, summing to 1.8 min.", "r²SCAN single point with band energies, 3 runs (cell with vacuum): from 39 s (64 atoms, 12 k-points, bands at 21 k-points) to 2.6 min (96 atoms, 12 k-points, bands at 29 k-points) on 16 vCPUs (AMD EPYC), summing to 4.8 min.", "r²SCAN single point with band energies, 2 runs (16 atoms, bands at 1 k-point): 10 s (81 k-points) and 10 s (48 k-points) on 4 vCPUs (AMD EPYC).", "HSE06 single point with band energies (16 atoms, 81 k-points, bands at 5 k-points): 18 s on 16 vCPUs (AMD EPYC).", "HSE06 single point, 3 runs (cell with vacuum): from 65 s (48 atoms, 8 k-points) to 2.7 min (96 atoms, 4 k-points) on 16 vCPUs (AMD EPYC), summing to 5.1 min.", "r²SCAN relaxation in a fixed cell (64 atoms, 9 k-points, cell with vacuum, 9 steps): 4.5 min on 4 vCPUs (Intel Xeon Platinum 8488C).", "Together these used 8.3 vCPU-hours.", "These runs were for 3 cuts of its faces together."]}}